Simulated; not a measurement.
{"material": "amorphous Sn₀.₆Zr₀.₄O₂ on 4H-SiC", "family": "amorphous insulators on GaN and silicon carbide", "design": {"channel": "4H-SiC", "host": "Sn", "guest": "Zr", "share": 0.4, "nitrogen": 0}, "what": "one cell of amorphous Sn₀.₆Zr₀.₄O₂", "formula": "Sn21Zr14O70", "method": "Quenched from the melt with the learned potential PET-MAD, which also gave the vibrations, and relaxed with its cell in r²SCAN (our DFT code). The gap with vibrations is from one snapshot, so its difference from the gap at rest is noisy. A gap is at Γ. It passes over one filled level for every 20 anions, and up to as many empty ones that are spread over fewer than ten atoms. The optical permittivity is from r²SCAN in VASP.", "check_against_measurements": {"summary": "Barriers for holes were compared with 18 photoemission values from three groups, mostly of simple oxides on GaN. A change of insulator within one group's values was 0.63 eV off, against 1.03 eV for predicting no change, but among the metal oxides alone it was hardly better than predicting no change. Barriers for electrons failed the same check (1.6 eV off, no better than no change), and oxynitrides, the interface's own dipole and the other properties are unchecked.", "properties": {"barrier for holes": {"bar": "missed, with an error in a change of 0.63 eV, where 0.5 was allowed and predicting no change gives 1.03", "least_change_taken_as_resolved": "0.65 eV"}}, "failed": {"barrier for electrons": "an error in a change of 1.63 eV, against a bar of 0.50 and 1.60 for predicting no change"}}, "known_limit": "Against 12 measured cases on GaN and SiC, ten of this method's conduction edges were within about 0.8 eV, as often high as low. MgO's was about 3 eV too low, and that of an oxide of Al and Ti 1.5 eV too high. So a change in the barrier for electrons between insulators was no better than predicting none.", "caveats": ["By our own rule, a cell is partly crystallised if its cations' strongest Bragg peak is over half a perfect crystal's. Glassy ones have 0.15 to 0.4 of it, and some lie between.", "The hybrid's gaps of these glasses can miss those of real films by about 2 eV either way. Silica's is 9.9 eV against a measured 8.9 (Afanas'ev and Stesmans, 2000), and MgO's barriers on GaN are 2.3 eV for holes and 0.1 for electrons, against a measured 1.2 and 2.8 (Supardan and colleagues, 2019)."], "quench_ps": 15.0, "partly_crystallised": false, "density_g_cm3": 5.469, "optical_permittivity_zz": 3.928, "gap_ev": {"r2scan": 2.756, "hse06": 3.786, "dielectric_dependent_pbe0": 4.573, "dielectric_dependent_pbe0_with_vibrations": 4.322}, "cations": {"Sn": {"anions_around": 5.619, "median_bond_angstrom": 2.048}, "Zr": {"anions_around": 6.357, "median_bond_angstrom": 2.126}}, "largest_force_left_ev_angstrom": 0.013, "structure_from_learned_potential": {"lattice_angstrom": [[11.408, 0.0, 0.0], [0.0, 11.408, 0.0], [0.0, 0.0, 11.408]], "sites_fractional": [["O", 0.9375, 0.2612, 0.027], ["Sn", 0.3301, 0.7934, 0.5455], ["Zr", 0.1562, 0.6285, 0.0423], ["O", 0.6361, 0.4616, 0.4357], ["Sn", 0.053, 0.5706, 0.2914], ["Sn", 0.6956, 0.8177, 0.9507], ["O", 0.0792, 0.1245, 0.835], ["O", 0.5564, 0.9493, 0.9576], ["O", 0.6343, 0.1572, 0.1988], ["O", 0.4801, 0.0034, 0.3571], ["O", 0.519, 0.1919, 0.9037], ["O", 0.0431, 0.3598, 0.8312], ["O", 0.3416, 0.4945, 0.7215], ["Zr", 0.9035, 0.1005, 0.9186], ["O", 0.8219, 0.4473, 0.1308], ["Zr", 0.3601, 0.4018, 0.8964], ["Sn", 0.8927, 0.3783, 0.7359], ["Zr", 0.9779, 0.0833, 0.5439], ["Sn", 0.5756, 0.0969, 0.0456], ["Sn", 0.2999, 0.4776, 0.541], ["O", 0.8342, 0.9355, 0.8789], ["O", 0.3072, 0.9001, 0.0434], ["O", 0.6508, 0.3329, 0.0257], ["O", 0.7613, 0.3186, 0.3015], ["O", 0.3171, 0.2625, 0.781], ["Sn", 0.6612, 0.3146, 0.8418], ["Zr", 0.4076, 0.844, 0.8949], ["O", 0.7491, 0.1256, 0.0062], ["O", 0.9645, 0.8846, 0.2421], ["Zr", 0.4828, 0.4515, 0.3393], ["O", 0.154, 0.6978, 0.2158], ["O", 0.4978, 0.7933, 0.5105], ["O", 0.282, 0.1101, 0.3113], ["O", 0.8163, 0.2263, 0.8083], ["O", 0.03, 0.2105, 0.401], ["Zr", 0.0351, 0.0952, 0.2544], ["O", 0.5955, 0.4992, 0.2155], ["Sn", 0.0351, 0.3652, 0.4797], ["Zr", 0.4162, 0.1541, 0.4262], ["O", 0.1214, 0.2324, 0.1712], ["O", 0.5952, 0.1972, 0.4393], ["O", 0.3964, 0.307, 0.2848], ["O", 0.8659, 0.1244, 0.2341], ["Zr", 0.9558, 0.8157, 0.8051], ["Sn", 0.1667, 0.9865, 0.7236], ["O", 0.6835, 0.6278, 0.0356], ["O", 0.3599, 0.7724, 0.7275], ["O", 0.7362, 0.8659, 0.1082], ["O", 0.4066, 0.4704, 0.0587], ["Sn", 0.4365, 0.1377, 0.7506], ["O", 0.1535, 0.4814, 0.4112], ["O", 0.9755, 0.2621, 0.6212], ["O", 0.9841, 0.9694, 0.6863], ["O", 0.1815, 0.8648, 0.5988], ["O", 0.0466, 0.7614, 0.0119], ["Sn", 0.8432, 0.5657, 0.9957], ["O", 0.0352, 0.7043, 0.4205], ["Sn", 0.3548, 0.9501, 0.2264], ["Zr", 0.7875, 0.2663, 0.1313], ["O", 0.5736, 0.2375, 0.6982], ["O", 0.4086, 0.0957, 0.1184], ["O", 0.5373, 0.4434, 0.8648], ["Sn", 0.6162, 0.3302, 0.5529], ["O", 0.5533, 0.7505, 0.8769], ["O", 0.2281, 0.6394, 0.5837], ["O", 0.9296, 0.4697, 0.3756], ["O", 0.7288, 0.3936, 0.6655], ["O", 0.8922, 0.6374, 0.2197], ["O", 0.1237, 0.8888, 0.8576], ["O", 0.3858, 0.5676, 0.4161], ["Sn", 0.2963, 0.225, 0.1689], ["Zr", 0.0285, 0.6541, 0.5933], ["Sn", 0.8149, 0.8021, 0.2453], ["O", 0.186, 0.3541, 0.584], ["O", 0.8165, 0.1062, 0.4938], ["O", 0.695, 0.7023, 0.3309], ["O", 0.9036, 0.7482, 0.6524], ["O", 0.0132, 0.0393, 0.0541], ["O", 0.281, 0.8465, 0.3786], ["O", 0.0842, 0.6746, 0.765], ["O", 0.159, 0.1199, 0.6127], ["O", 0.0099, 0.5341, 0.9842], ["O", 0.1698, 0.9557, 0.2051], ["Sn", 0.2546, 0.6372, 0.7751], ["Sn", 0.5677, 0.8341, 0.3575], ["Sn", 0.7255, 0.1134, 0.3471], ["Zr", 0.1453, 0.2538, 0.7315], ["O", 0.052, 0.9917, 0.4117], ["O", 0.8353, 0.7129, 0.8951], ["O", 0.3403, 0.9991, 0.8025], ["O", 0.7162, 0.9323, 0.3435], ["O", 0.2135, 0.4981, 0.9149], ["O", 0.4376, 0.3519, 0.5077], ["Sn", 0.1099, 0.8394, 0.3346], ["Sn", 0.1299, 0.9134, 0.0339], ["O", 0.4025, 0.0965, 0.5852], ["O", 0.4737, 0.822, 0.2117], ["Sn", 0.5738, 0.4951, 0.0391], ["O", 0.259, 0.2928, 0.0079], ["Zr", 0.084, 0.3604, 0.0203], ["Zr", 0.7648, 0.4992, 0.2963], ["O", 0.9716, 0.4882, 0.6127], ["O", 0.2927, 0.7021, 0.9368], ["O", 0.1262, 0.4769, 0.1553], ["O", 0.7972, 0.4512, 0.8685]]}, "structure_after_r2scan": {"lattice_angstrom": [[11.286, 0.188, 0.049], [0.188, 11.511, 0.03], [0.049, 0.03, 11.433]], "sites_fractional": [["O", 0.9376, 0.26, 0.0246], ["Sn", 0.3278, 0.7872, 0.5459], ["Zr", 0.1585, 0.6258, 0.0455], ["O", 0.6338, 0.4562, 0.4338], ["Sn", 0.0534, 0.5683, 0.2927], ["Sn", 0.6978, 0.8242, 0.9503], ["O", 0.085, 0.1244, 0.8354], ["O", 0.559, 0.9542, 0.9545], ["O", 0.6351, 0.1573, 0.1979], ["O", 0.4773, 0.004, 0.3597], ["O", 0.5186, 0.1952, 0.905], ["O", 0.0441, 0.3603, 0.8301], ["O", 0.3408, 0.4922, 0.7207], ["Zr", 0.9074, 0.1003, 0.918], ["O", 0.8212, 0.4477, 0.127], ["Zr", 0.3609, 0.3989, 0.8946], ["Sn", 0.8917, 0.3801, 0.7344], ["Zr", 0.9787, 0.0846, 0.5435], ["Sn", 0.5778, 0.0972, 0.0453], ["Sn", 0.2986, 0.4761, 0.5436], ["O", 0.8346, 0.9379, 0.8814], ["O", 0.3115, 0.905, 0.0406], ["O", 0.6506, 0.3357, 0.0236], ["O", 0.7608, 0.3206, 0.2971], ["O", 0.3182, 0.2607, 0.7814], ["Sn", 0.6606, 0.3158, 0.8398], ["Zr", 0.4069, 0.8431, 0.8915], ["O", 0.7514, 0.1266, 0.0063], ["O", 0.9639, 0.8783, 0.242], ["Zr", 0.4799, 0.4505, 0.339], ["O", 0.1566, 0.692, 0.2189], ["O", 0.4973, 0.7928, 0.5121], ["O", 0.2774, 0.1114, 0.3091], ["O", 0.8191, 0.2293, 0.8093], ["O", 0.0342, 0.2105, 0.4022], ["Zr", 0.0405, 0.0967, 0.2557], ["O", 0.5907, 0.5028, 0.2151], ["Sn", 0.0362, 0.3644, 0.4796], ["Zr", 0.4133, 0.1553, 0.428], ["O", 0.119, 0.2332, 0.1693], ["O", 0.5935, 0.1961, 0.4357], ["O", 0.3914, 0.3075, 0.2887], ["O", 0.8687, 0.1243, 0.2358], ["Zr", 0.9567, 0.8191, 0.8031], ["Sn", 0.1683, 0.9875, 0.7252], ["O", 0.6781, 0.6278, 0.032], ["O", 0.3592, 0.766, 0.7275], ["O", 0.733, 0.8624, 0.1104], ["O", 0.4035, 0.4685, 0.0573], ["Sn", 0.4418, 0.1361, 0.7525], ["O", 0.1552, 0.4782, 0.4116], ["O", 0.9743, 0.264, 0.62], ["O", 0.9813, 0.9775, 0.6909], ["O", 0.1806, 0.8671, 0.6014], ["O", 0.0506, 0.7615, 0.0163], ["Sn", 0.8404, 0.5657, 0.9913], ["O", 0.0325, 0.7022, 0.4214], ["Sn", 0.3544, 0.9549, 0.2269], ["Zr", 0.7867, 0.2674, 0.1304], ["O", 0.5774, 0.2345, 0.6981], ["O", 0.4097, 0.0984, 0.1192], ["O", 0.5355, 0.4453, 0.8627], ["Sn", 0.6174, 0.325, 0.5505], ["O", 0.5591, 0.7584, 0.8727], ["O", 0.2242, 0.6385, 0.5849], ["O", 0.9288, 0.4668, 0.3753], ["O", 0.7254, 0.3918, 0.6639], ["O", 0.8921, 0.6333, 0.2206], ["O", 0.1243, 0.8879, 0.8578], ["O", 0.3851, 0.5675, 0.4211], ["Sn", 0.2958, 0.2293, 0.17], ["Zr", 0.0247, 0.6528, 0.5942], ["Sn", 0.8153, 0.7982, 0.246], ["O", 0.1872, 0.3519, 0.5838], ["O", 0.815, 0.1104, 0.493], ["O", 0.694, 0.7019, 0.3314], ["O", 0.903, 0.7571, 0.6514], ["O", 0.0155, 0.039, 0.0543], ["O", 0.2791, 0.8412, 0.3808], ["O", 0.0812, 0.674, 0.7654], ["O", 0.1597, 0.1189, 0.612], ["O", 0.0103, 0.5346, 0.9863], ["O", 0.1702, 0.9514, 0.2061], ["Sn", 0.254, 0.6362, 0.7787], ["Sn", 0.5671, 0.8347, 0.3601], ["Sn", 0.7258, 0.1084, 0.3452], ["Zr", 0.1468, 0.2521, 0.7301], ["O", 0.0495, 0.99, 0.4107], ["O", 0.8382, 0.7163, 0.8972], ["O", 0.3457, 0.9976, 0.7986], ["O", 0.7162, 0.9305, 0.3453], ["O", 0.2149, 0.5012, 0.9122], ["O", 0.4369, 0.3505, 0.5089], ["Sn", 0.109, 0.8345, 0.3346], ["Sn", 0.1326, 0.9102, 0.0342], ["O", 0.4078, 0.1003, 0.5875], ["O", 0.4744, 0.8259, 0.2138], ["Sn", 0.5711, 0.497, 0.0386], ["O", 0.2591, 0.2951, 0.009], ["Zr", 0.0798, 0.3611, 0.0208], ["Zr", 0.7639, 0.4982, 0.2937], ["O", 0.968, 0.49, 0.6127], ["O", 0.2939, 0.7026, 0.9388], ["O", 0.1278, 0.4741, 0.1563], ["O", 0.7956, 0.4559, 0.8643]]}, "run_times": ["r²SCAN and HSE06 on the channel's crystal in our DFT code (8 atoms): 8 s on 16 vCPUs (Intel Xeon).", "melt, quench and vibrations of the glass with PET-MAD, 6 runs (105 atoms): 2,007 to 2,516 s each on 4 vCPUs (AMD EPYC).", "r²SCAN relaxation of the glass in our DFT code, 6 runs (105 atoms): 172 to 466 s each on 16 vCPUs (AMD EPYC, Intel Xeon).", "levels of the glass in our DFT code, once with HSE06 and twice with dielectric-dependent PBE0, 6 runs (105 atoms): 337 to 797 s each on 16 vCPUs (AMD EPYC, Intel Xeon).", "melt and quench of the insulator on the channel with PET-MAD, 10 runs (279 atoms): 1,041 to 1,678 s each on 16 vCPUs (AMD EPYC).", "r²SCAN relaxation of the stack in our DFT code, 10 runs (375 atoms): 223 to 740 s each on 16 vCPUs (Intel Xeon)."]}